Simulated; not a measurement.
{"material": "amorphous Sc₂O₃", "defect": "Ge in place of Sc", "method": "These results are calculated by density functional theory, in the hybrid HSE06 unless a key names another functional. The film is modelled by 6 periodic cells, with no surface, which were chosen from 11 for a low energy and a wide gap. First the learned potential PET-MAD-S 1.6 quenched them from the melt at about 300 K/ps, with springs to keep hot anions from pairing. r²SCAN then aged each by keeping whichever of over 100 local disturbances lowered it, and r²SCAN+rVV10 relaxed it to zero stress. Plain r²SCAN then relaxed its atoms once more. Each site is a random Sc atom of a cell. The film only relaxes about the defect, and isn't melted or annealed with it, so an impurity that was there during growth may be bonded otherwise. Our plane-wave PAW DFT code relaxed each charge at fixed volume and spin, first in r²SCAN (500 eV) from distorted starts and from the neighbouring charges' structures, and then in HSE06 (450 eV) from the best of those, at Γ. Spin–orbit coupling and zero-point motion are left out. Charged cells have Kumagai and Oba's correction, and vertical levels that of Gake et al., both in our own code, with the film's dielectric constants from perturbation theory in r²SCAN, at Γ in one to three of its cells.", "known_error": "In our tests, mostly on vacancies, H and main-group guests in oxides and nitrides, a site's thermodynamic level in HSE06 moved by 0.05 eV in VASP at the same structures (root mean square), by 0.2 in a cell four times as large, and by 0.2 with 60% more starts, which moved a mean of six sites by 0.1. Most hardly moved, and a few by 1 eV or more. Those starts moved HSE06's vertical levels by 0.4 eV, and formation energies in both HSE06 and r²SCAN by 0.2, apart from two sites in Si₃N₄. Where we compared them, HSE06's gaps of such cells lay from about 1.5 eV under measured ones (SiO₂ and AlN) to about 1 over (Nb₂O₅), so whether a level near an edge is in a real film's gap isn't settled.", "check_against_measurements": "In HSE06, eleven vertical levels in amorphous oxides were 0.9 eV from measured absorption, photoemission and detrapping energies (root mean square), which misses our bar of 0.6, though an absorption also has the attraction that these leave out. The error in a change was 1.2 eV, against 2.1 for predicting none. HSE06's thermodynamic levels in two silicate glasses failed against redox potentials in melts: under 80% of pairs were in order, and changes were worse than predicting none. A melt compensates each charge and these cells don't, and the errors follow the defect's charge, by about 1 eV for each unit.", "definitions": "A level is the Fermi level at which two relaxed charges are equal in energy, whatever barrier lies between them. A vertical level keeps the atoms of its first charge, and has no attraction between electron and hole. Each method's edges are its own highest filled and lowest empty levels of the same cell with nothing added. They can be tail states, and they and the film's own traps can lie on the miscoordinated atoms that a fast quench leaves. U is the level at which a charge gains an electron less that at which it loses one. It is given only at sites where every carrier is on or beside the defect, and the spin on the Ge changes in both steps with no bond between anions made or broken, so its mean needn't be the difference of the mean levels. A carrier counts as spread if under about half of it lies in a sphere of 15 atoms' volume. So small a cell can't hold a shallow, hydrogen-like state. A state with no unpaired electron is spin-restricted. Each method has its own state of each charge, which is the lowest that it found, except that one with a spread carrier has to be 0.7 eV lower to count, and one with a carrier trapped elsewhere 0.5 eV. Charges that weren't tried can be lower, as the film itself can trap further carriers. A bond is any contact within 0.45 Å of the covalent radii's sum that no third atom bridges at over 80°. Formation energies have the Fermi level at the method's own valence edge, and exchange atoms with Ge and hcp Sc. They leave out what the glass itself gained, where undoing the defect shows a gain. If the Ge held all the change, its formal valence would be the charge plus 3.", "charges_tried": ["+1", "0", "−1"], "sites": 6, "levels": [{"charges": "+1/0", "above_valence_edge_in_hse06_ev": {"mean": 4.31, "standard_deviation": 0.18, "sites": 6}, "below_conduction_edge_in_hse06_ev": {"mean": 1.18, "standard_deviation": 0.11, "sites": 6}, "above_valence_edge_by_site_in_hse06_ev": [4.28, 4.6, 4.23, 4.43, 4.11, 4.2], "above_valence_edge_in_r2scan_ev": {"mean": 3.45, "standard_deviation": 0.18, "sites": 6}}, {"charges": "0/−1", "above_valence_edge_in_hse06_ev": {"mean": 2.93, "standard_deviation": 0.11, "sites": 6}, "below_conduction_edge_in_hse06_ev": {"mean": 2.55, "standard_deviation": 0.17, "sites": 6}, "above_valence_edge_by_site_in_hse06_ev": [2.93, 2.85, 2.81, 3.12, 2.96, 2.94], "above_valence_edge_in_r2scan_ev": {"mean": 2.17, "standard_deviation": 0.18, "sites": 6}}, {"charges": "+1/−1", "above_valence_edge_in_hse06_ev": {"mean": 3.62, "standard_deviation": 0.1, "sites": 6}, "below_conduction_edge_in_hse06_ev": {"mean": 1.86, "standard_deviation": 0.1, "sites": 6}, "above_valence_edge_by_site_in_hse06_ev": [3.6, 3.72, 3.52, 3.77, 3.54, 3.57], "above_valence_edge_in_r2scan_ev": {"mean": 2.81, "standard_deviation": 0.14, "sites": 6}}], "vertical_levels": [{"from_charge": "0", "to_charge": "+1", "above_valence_edge_in_hse06_ev": {"mean": 2.04, "standard_deviation": 0.21, "sites": 6}, "below_conduction_edge_in_hse06_ev": {"mean": 3.45, "standard_deviation": 0.34, "sites": 6}, "above_valence_edge_by_site_in_hse06_ev": [2.02, 1.65, 2.18, 2.08, 2.24, 2.05]}, {"from_charge": "0", "to_charge": "−1", "above_valence_edge_in_hse06_ev": {"mean": 4.7, "standard_deviation": 0.23, "sites": 6}, "below_conduction_edge_in_hse06_ev": {"mean": 0.79, "standard_deviation": 0.35, "sites": 6}, "above_valence_edge_by_site_in_hse06_ev": [4.64, 4.25, 4.81, 4.83, 4.82, 4.81]}, {"from_charge": "−1", "to_charge": "0", "above_valence_edge_in_hse06_ev": {"mean": 1.38, "standard_deviation": 0.17, "sites": 6}, "below_conduction_edge_in_hse06_ev": {"mean": 4.1, "standard_deviation": 0.15, "sites": 6}, "above_valence_edge_by_site_in_hse06_ev": [1.33, 1.56, 1.13, 1.56, 1.43, 1.28]}], "u_by_charge_in_hse06_ev": {"0": {"mean": -1.37, "standard_deviation": 0.2, "sites": 6}}, "states_in_hse06": [{"charge": "+1", "sites_where_it_is_the_lowest_of_the_charges_tried_somewhere_in_the_gap": 6, "sites_by_unpaired_electrons": {"0": 6}, "bonds_of_the_added_Ge": {"O": {"mean_number": 5.0, "mean_length_angstrom": 1.86}}, "formation_energy_in_r2scan_ev": {"mean": 3.07, "standard_deviation": 0.23, "sites": 6}}, {"charge": "0", "sites_by_where_its_carriers_lie": {"on or beside the defect": 6}, "sites_where_it_is_the_lowest_of_the_charges_tried_somewhere_in_the_gap": 0, "sites_by_unpaired_electrons": {"1": 6}, "sites_by_element_with_most_spin": {"Ge": 6}, "spin_on_the_added_Ge_where_the_state_has_unpaired_electrons": {"mean": 0.42, "standard_deviation": 0.02, "sites": 6}, "bonds_of_the_added_Ge": {"O": {"mean_number": 4.2, "mean_length_angstrom": 1.92}}, "formation_energy_in_r2scan_ev": {"mean": 6.51, "standard_deviation": 0.19, "sites": 6}}, {"charge": "−1", "sites_by_where_its_carriers_lie": {"on or beside the defect": 6}, "sites_where_it_is_the_lowest_of_the_charges_tried_somewhere_in_the_gap": 6, "sites_by_unpaired_electrons": {"0": 6}, "bonds_of_the_added_Ge": {"O": {"mean_number": 3.0, "mean_length_angstrom": 1.91}, "Sc": {"mean_number": 0.8, "mean_length_angstrom": 2.93}}, "formation_energy_in_r2scan_ev": {"mean": 8.69, "standard_deviation": 0.09, "sites": 6}}], "film": {"cells": 6, "atoms_in_a_cell": {"O": 63, "Sc": 42}, "atoms_of_all_its_cells_by_number_of_bonds_in_r2scan": {"O": {"3": 54, "4": 289, "5": 35}, "Sc": {"5": 50, "6": 171, "7": 31}}, "density_in_r2scan_rvv10_g_per_cm3": 3.82, "static_dielectric_constant_in_r2scan": 20.23, "electronic_dielectric_constant_in_r2scan": 4.37, "gap_in_hse06_ev": 5.48, "gap_in_r2scan_ev": 4.2, "cells_found_to_trap_one_hole_stably_with_nothing_added_in_hse06": "6 of 6", "level_of_that_hole_above_valence_edge_in_hse06_ev": {"mean": 0.9, "standard_deviation": 0.07, "sites": 6}, "cells_found_to_trap_one_electron_stably_with_nothing_added_in_hse06": "6 of 6", "level_of_that_electron_above_valence_edge_in_hse06_ev": {"mean": 4.99, "standard_deviation": 0.14, "sites": 6}}, "run_times": ["a batch of r²SCAN relaxations in our DFT code, 84 runs (105 atoms): 13 to 440 s each on 16 vCPUs (AMD EPYC).", "a batch of HSE06 relaxations in our DFT code, 34 runs (105 atoms): 36 to 303 s each on 16 vCPUs (AMD EPYC).", "a batch of HSE06 single points in our DFT code, 6 runs (105 atoms): 146 to 175 s each on 16 vCPUs (AMD EPYC)."]}